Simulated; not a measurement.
{"formula": "C7H14N4O3", "space_group": "P-1", "property": "Bader charges", "method": {"name": "r²SCAN+rVV10, with Bader's analysis of the density", "program": "our DFT code", "known_error": "In our tests on over 100 crystals, our DFT code's and VASP's mean charges of an element differed by 0.01 e in the median, and by about 0.3 e at most, in perchlorates, where our DFT code's match a calculation with all the electrons."}, "notes": ["Sites are numbered by element in the order of the structure's list, and are given only where an element's atoms differ by 0.05 e or more.", "A Bader charge is not an oxidation state: in a salt it's usually smaller, and in an alloy it also counts how the atoms share the space.", "Our own script averages the atoms' charges, and gives any maximum of the density on a bond between two like atoms of a non-metal or metalloid to those atoms.", "The remaining notes are on the crystal's structure and ground state.", "In a crystal of molecules, the gap in r²SCAN+rVV10 was typically 35 to 45% narrower than by G₀W₀ in our tests."], "structure": {"cell": {"a": 7.887, "b": 8.231, "c": 8.585, "alpha": 103.66, "beta": 105.26, "gamma": 114.08}, "sites": [["C", "2i", 0.0054, 0.2235, 0.1803], ["C", "2i", 0.0475, 0.8412, 0.3614], ["C", "2i", 0.2268, 0.7454, 0.189], ["C", "2i", 0.2219, 0.8901, 0.309], ["C", "2i", 0.3866, 0.7973, 0.1393], ["C", "2i", 0.4101, 0.6624, 0.01], ["C", "2i", 0.4741, 0.8743, 0.6693], ["H", "2i", 0.0535, 0.1164, 0.7097], ["H", "2i", -0.04, 0.6871, 0.3302], ["H", "2i", 0.095, 0.6566, 0.6556], ["H", "2i", 0.1001, 0.9221, 0.501], ["H", "2i", 0.1566, 0.4937, 0.382], ["H", "2i", 0.1082, 0.5963, 0.1371], ["H", "2i", 0.1586, 0.1447, 0.0514], ["H", "2i", 0.2992, 0.382, 0.2102], ["H", "2i", 0.3913, 0.6907, 0.8902], ["H", "2i", 0.344, 0.9741, 0.8239], ["H", "2i", 0.3833, 0.4825, 0.5998], ["H", "2i", 0.404, 0.2973, 0.5472], ["H", "2i", 0.2971, 0.5138, -0.0233], ["H", "2i", 0.4388, 0.3194, 0.936], ["O", "2i", 0.1561, 0.9389, 0.8943], ["O", "2i", 0.3318, 0.7033, 0.6098], ["O", "2i", 0.4382, 0.41, 0.647], ["N", "2i", 0.0227, 0.3692, 0.3073], ["N", "2i", 0.1617, 0.2598, 0.1322], ["N", "2i", 0.3676, 0.075, 0.3785], ["N", "2i", 0.4677, 0.015, 0.7882]], "relaxed_in": "r²SCAN+rVV10", "starting_structure": "a measured one from the Crystallography Open Database"}, "values": {"mean_charges_e": {"C": 0.72, "H": 0.3, "O": -1.27, "N": -1.34}, "charges_of_unlike_sites_e": {"C1": 2.02, "C2": -0.02, "C3": 0.03, "C4": 0.6, "C5": 0.5, "C6": -0.01, "C7": 1.91, "H1": 0.07, "H2": 0.04, "H3": 0.49, "H4": 0.05, "H5": 0.48, "H6": 0.08, "H7": 0.5, "H8": 0.5, "H9": 0.08, "H10": 0.54, "H11": 0.6, "H12": 0.62, "H13": 0.05, "H14": 0.07, "N1": -1.34, "N2": -1.34, "N3": -1.29, "N4": -1.36}, "mean_basin_volumes_Å3": {"C": 7.7, "H": 4.3, "O": 17.1, "N": 15.2}}, "ground_state": {"method": "r²SCAN+rVV10", "program": "our DFT code", "energy_above_hull_meV_per_atom": 80, "magnetic_order": "none"}, "notes_on_the_results": {"notes": ["The remaining notes are on the crystal's structure and ground state.", "Its volume ends 8% smaller than in the measured structure from which it began. The calculation leaves out thermal and zero-point expansion."]}, "run_times": {"this_property": ["Our DFT code, r²SCAN+rVV10 single point with Bader charges (56 atoms, 100 k-points): 33 s on 16 vCPUs (AMD EPYC)."]}}